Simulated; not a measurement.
{"formula": "Na4Ag3Cl8", "space_group": "C2/m", "property": "band gap", "method": {"name": "HSE06, without phonons or spin–orbit coupling", "program": "dft", "known_error": "In our tests HSE06 left no gap in two magnets that are measured to have one of about 1 eV or more."}, "notes": ["The calculation keeps the crystal's symmetry, so it could miss a gap that needs orbitals or charges to order, or atoms to pair.", "The remaining notes are on the crystal's structure and ground state.", "Without a U, r²SCAN can turn an insulating oxide or halide with moments into a metal.", "r²SCAN can give a metal moments that are too large, or that the real one lacks, and can choose the wrong order."], "structure": {"cell": {"a": 10.71, "b": 10.864, "c": 7.781, "beta": 132.88}, "sites": [["Na", "2a", 0, 0, 0], ["Na", "2d", 0, 0.5, 0.5], ["Na", "4e", 0.25, 0.25, 0], ["Ag", "2b", 0, 0.5, 0], ["Ag", "4f", 0.25, 0.25, 0.5], ["Cl", "4g", 0, 0.2502, 0], ["Cl", "4h", 0, 0.2487, 0.5], ["Cl", "4i", 0.2428, 0, 0.4931], ["Cl", "4i", 0.2693, 0, 0.0192]], "relaxed_in": "r²SCAN", "starting_structure": "a calculated one from the Alexandria database"}, "values": {"band_gap_eV": 0.0, "sizes_of_the_largest_moments_within_atomic_spheres_μB": {"Ag": 0.16}}, "ground_state": {"method": "r²SCAN", "program": "dft", "energy_above_hull_meV_per_atom": 26, "band_gap_eV": 0.0, "magnetic_order": "ferromagnetic"}, "notes_on_the_results": {"notes": ["Neither spin has a gap at the Fermi level in HSE06."]}, "run_times": {"this_property": ["HSE06 single point with band energies (15 atoms, 48 k-points, bands at 8 k-points, spin-polarised): 2.2 min on 16 vCPUs (Intel Xeon).", "PBEsol+U single point (15 atoms, 2×2×2 k-mesh, spin-polarised): 16 s on 4 vCPUs (Intel Xeon).", "HSE06 single point (15 atoms, 48 k-points, spin-polarised): 66 s on 16 vCPUs (Intel Xeon).", "Together these used 53 vCPU-minutes."]}}